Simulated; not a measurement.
{"formula": "SrSb2O6", "space_group": "P-31m", "property": "spin–orbit splittings at the band edges", "method": {"name": "r²SCAN with spin–orbit coupling", "program": "dft", "known_error": "In our tests on 11 semiconductors with no atom heavier than tellurium, r²SCAN's split-off energies were typically 5% under the measured ones (in Carrier and Wei, arXiv:cond-mat/0403409), while its gaps are usually too narrow, and its spin splittings have had only one test against measurement (Sakano et al., arXiv:1205.3005)."}, "notes": ["The bands, and so the gap, were made self-consistent with spin–orbit coupling, with no atom moved.", "The crystal has an inversion, which with time reversal keeps every level twofold, so no band's spins are split.", "Coordinates of k are in the reciprocal axes of the conventional cell.", "The remaining notes are on the crystal's structure and ground state.", "The gap in r²SCAN is typically 20 to 30% too narrow, by our tests."], "values": {"r²SCAN_gap_without_the_coupling_eV": 3.73, "r²SCAN_gap_with_the_coupling_eV": 3.73, "valence_top_at": "near k = (0.33, 0.33, 0.24)", "conduction_bottom_at": "Γ", "valence_spin_splitting_meV": 0, "valence_spin_splitting_coefficient_α_eV_Å": 0, "conduction_spin_splitting_meV": 0, "conduction_spin_splitting_coefficient_α_eV_Å": 0}, "measured": ["Measured: band gap 5.0 eV (powder, optical)."], "structure": {"cell": {"a": 5.291, "c": 5.397}, "sites": [["Sr", "1a", 0, 0, 0], ["Sb", "2d", "1/3", "2/3", 0.5], ["O", "6k", 0.3771, 0, 0.295]], "relaxed_in": "r²SCAN", "starting_structure": "a measured one from the Crystallography Open Database"}, "ground_state": {"method": "r²SCAN", "program": "dft", "energy_above_hull_meV_per_atom": 0, "magnetic_order": "none"}, "notes_on_the_results": {"notes": ["Without the coupling, neither edge is a threefold level that lies clear of the other bands, so no split-off energy is given."]}, "run_times": {"this_property": ["r²SCAN+SOC single point with band energies (9 atoms, 81 k-points, with a search for the band edges): 53 s on 16 vCPUs (Intel Xeon)."]}}